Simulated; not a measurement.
{"formula": "InAl3P4", "space_group": "P-43m", "property": "a dopant's or impurity's charge states, levels and formation energy", "of": {"defect": "Bi on In's site"}, "series": ["Guests on In's site in InAl3P4 (P-43m)", "Bi on In's site in different crystals"], "results": {"r²SCAN": {"method": {"name": "r²SCAN supercell at one k-point, searched from several starting structures in PBEsol, corrected for its size, and set against HSE06's band edges, with the energies of the states that are stable or nearly so from a larger supercell of 96 atoms", "program": "VASP 6.6.1 for the supercells and the alignment of the band edges, and our DFT code for the host's permittivities, gap in HSE06 and competing phases, with our own scripts for the search, the relaxations and the size correction", "known_error": "As it's run here, against 16 measured levels of s and p elements on a site (12 in Si or Ge), this method was 0.09 eV off on average, or 7% of the gap (34% at worst), where guessing mid-gap is 31% off. That passed our mark. It gave no value for 2 more. The tests of the method as it's run here weren't blind: the calculation, and our rules for which values count, were refined after results on those cases had been seen, though nothing was fitted to them. Formation energies were checked only for 8 interstitial 3d metals in Si, and were 0.43 eV (16%) from measured ones on average, and mostly too low.", "formation_energies": "They are VASP's, all lowered by 0.01 eV, which is our DFT code's difference from it on single points at a charge of +1, each with its own elements. That is because VASP's PAW files here are lighter."}, "values": {"host_band_gap_in_HSE06_eV": 2.4, "stable_charges": [2, 1, 0], "transition_levels": [{"charges": "+2/+1", "above_valence_band_eV": 0.65, "below_conduction_band_eV": 1.75}, {"charges": "+1/0", "above_valence_band_eV": 1.26, "below_conduction_band_eV": 1.14}], "formation_energy_with_fermi_level_at_valence_band_top_eV": {"+2": -0.24, "+1": 0.41, "0": 1.68, "-1": 4.3, "-2": 6.97}, "formation_energy_with_fermi_level_in_mid_gap_eV": 1.61, "growth_for_these_energies": {"favours_the_defect": "most", "chemical_potentials_from_elements_at_0_K_eV": {"Bi": 0.0, "In": -0.76}, "in_equilibrium_with": ["the phases into which the crystal would decompose, in its place", "elemental Bi", "elemental P", "solid InP from the Materials Project"]}, "unpaired_electrons": {"+2": 0, "+1": 1, "0": 0}}, "bader_charges": {"method": "Bader's partition of r²SCAN's density in our DFT code, on VASP's structures and spins, in units of e. They are usually much smaller than formal charges.", "by_the_cell's_charge": {"+2": {"guest": 0.8, "atom_that_it_replaces": 0.95, "nearest_neighbours": [{"element": "P", "count": 4, "mean_charge": -1.55, "in_the_perfect_crystal": -1.89}]}, "+1": {"guest": 0.81, "atom_that_it_replaces": 0.95, "nearest_neighbours": [{"element": "P", "count": 4, "mean_charge": -1.71, "in_the_perfect_crystal": -1.89}]}, "0": {"guest": 0.82, "atom_that_it_replaces": 0.95, "nearest_neighbours": [{"element": "P", "count": 4, "mean_charge": -1.86, "in_the_perfect_crystal": -1.89}]}}}, "second_code": {"method": "Our DFT code repeated the stable states in r²SCAN as single points on VASP's structures and spins, with its own PAW files and its own energies of the elements. It then searched each for a lower electronic state, with the spin free and the atoms held. The structures, the band edges, any change in a larger supercell and any hydrogen-like estimate are taken from the first calculation, so those aren't checked.", "levels_above_valence_band": {"(+2/+1)": {"VASP_eV": 0.65, "dft_eV": 0.69, "difference_as_percent_of_the_gap": 1.5}, "(+1/0)": {"VASP_eV": 1.26, "dft_eV": 1.27, "difference_as_percent_of_the_gap": 0.3}}, "formation_energy_from_the_elements_in_mid_gap": {"VASP_eV": 2.38, "dft_eV": 2.37, "difference_as_percent": -0.3}, "search_by_charge": {"+2": "It found no state more than 0.05 eV lower.", "+1": "It found no state more than 0.05 eV lower.", "0": "It found no state more than 0.05 eV lower."}}, "g0w0": {"method": "Our DFT code ran G₀W₀ from r²SCAN, without spin–orbit coupling, on the host's own cell, with a k-mesh of 3×3×3, and on the defect's closed shells, with the supercell's 48 sites and one k-point. A closed shell's quasiparticle gives the level with the atoms held, and our own code corrects that for the cell's size, taking its charge as a point. VASP's energy of the relaxation that follows is added where an electron leaves, and subtracted where one arrives. A level that takes several electrons at once is the mean of its steps. These levels weren't converged in the cell's size or checked against measurements, and a d or f level can depend strongly on the functional from which G₀W₀ starts.", "host's_gap_eV": 2.68, "levels": {"(+2/+1)": {"r²SCAN's_level_as_percent_of_HSE06's_gap": 27, "G₀W₀'s_level_above_its_valence_band_eV": 0.77, "as_percent_of_its_gap": 29, "steps": [{"from_charge": 2, "to_charge": 1, "G₀W₀'s_level_with_the_atoms_held_eV": 1.01, "r²SCAN's_relaxation_energy_eV": 0.22, "change_in_a_larger_supercell_eV": -0.03}]}, "(+1/0)": {"r²SCAN's_level_as_percent_of_HSE06's_gap": 53, "G₀W₀'s_level_above_its_valence_band_eV": 1.34, "as_percent_of_its_gap": 50, "steps": [{"from_charge": 0, "to_charge": 1, "G₀W₀'s_level_with_the_atoms_held_eV": 1.17, "r²SCAN's_relaxation_energy_eV": 0.18, "change_in_a_larger_supercell_eV": -0.01}]}}}}, "HSE06": {"method": {"name": "HSE06 supercell at one k-point, with the atoms relaxed from where r²SCAN left them after a search in PBEsol, and corrected for its size, with r²SCAN's changes of energy in a larger supercell of 96 atoms", "program": "Our DFT code, after the semilocal runs in VASP 6.6.1, with our own scripts for the search, the relaxations and the size correction", "known_error": "As it's run here, against 18 measured levels of s and p elements on a site (13 in Si or Ge), this method was 0.08 eV off on average, or 9% of the gap (36% at worst), and mostly too high, where guessing mid-gap is 32% off. That passed our mark. The tests of the method as it's run here weren't blind: the calculation, and our rules for which values count, were refined after results on those cases had been seen, though nothing was fitted to them."}, "values": {"host_band_gap_eV": 2.4, "stable_charges": [2, 1, 0], "transition_levels": [{"charges": "+2/+1", "above_valence_band_eV": 0.72, "below_conduction_band_eV": 1.68}, {"charges": "+1/0", "above_valence_band_eV": 1.25, "below_conduction_band_eV": 1.15}], "capture_of_a_carrier": {"charge_before": 0, "captures": "hole", "zero_phonon_line_eV": 1.25, "relaxation_energy_eV": 0.16, "mean_phonon_energy_meV": 43, "huang_rhys_factor": 3.8, "classical_barrier_to_nonradiative_capture_eV": 1.82, "emission_peak_if_radiative_eV": 1.09, "emission_width_at_300_K_eV": 0.24}}}, "DD-RSH-CAM": {"method": {"name": "DD-RSH-CAM supercell at one k-point, with the atoms relaxed from where r²SCAN left them after a search in PBEsol, and corrected for its size, with r²SCAN's changes of energy in a larger supercell of 96 atoms", "program": "Our DFT code, after the semilocal runs in VASP 6.6.1, with our own scripts for the search, the relaxations and the size correction", "known_error": "As it's run here, against 16 measured levels of s and p elements on a site (13 in Si or Ge), this method was 0.10 eV off on average, or 10% of the gap (42% at worst), and mostly too high, where guessing mid-gap is 31% off. That passed our mark. It gave no value for 2 more. The tests of the method as it's run here weren't blind: the calculation, and our rules for which values count, were refined after results on those cases had been seen, though nothing was fitted to them."}, "values": {"host_band_gap_eV": 2.55, "stable_charges": [2, 1, 0], "transition_levels": [{"charges": "+2/+1", "above_valence_band_eV": 0.86, "below_conduction_band_eV": 1.69}, {"charges": "+1/0", "above_valence_band_eV": 1.4, "below_conduction_band_eV": 1.15}], "capture_of_a_carrier": {"charge_before": 0, "captures": "hole", "zero_phonon_line_eV": 1.4, "relaxation_energy_eV": 0.16, "mean_phonon_energy_meV": 43, "huang_rhys_factor": 3.8, "classical_barrier_to_nonradiative_capture_eV": 2.34, "emission_peak_if_radiative_eV": 1.23, "emission_width_at_300_K_eV": 0.24}}}}, "formation_energy_from_the_elements_in_mid_gap": {"about": "The guest comes from its element at 0 K, and any atom that it replaces returns to its own, so no compound limits their chemical potentials. The Fermi level is in the middle of HSE06's gap, and each method has its own lowest charge there. The elements have r²SCAN's structures and magnetic orders in each method, but for weak moments and moves worth under 0.05 eV, and any change that r²SCAN found in a larger supercell is added in each. Unless it's noted otherwise, the r²SCAN and rev-vdW-DF2 values are VASP's, shifted by our DFT code's difference from it on single points in r²SCAN. The HSE06 value comes from the same code and supercells as its levels, with no dispersion forces. The rev-vdW-DF2 value comes from single points in VASP on r²SCAN's structures and spins, at each charge within 0.5 eV of the lowest in r²SCAN. HSE06's and rev-vdW-DF2's formation energies haven't been checked against measurements. The charge in mid-gap is +1 in r²SCAN, +1 in HSE06, 0 in rev-vdW-DF2.", "r²SCAN": {"program": "VASP, shifted towards our DFT code", "charge": 1, "energy_eV": 2.37}, "HSE06": {"program": "our DFT code", "charge": 1, "energy_eV": 2.38, "by_charge_with_fermi_level_at_valence_band_top_eV": {"+2": 0.46, "+1": 1.18, "0": 2.43}}, "rev-vdW-DF2": {"program": "VASP, shifted towards our DFT code", "charge": 0, "energy_eV": 2.04}, "agreement": {"on_the_sign": "they agree", "spread_eV": 0.34, "spread_as_percent_of_the_mean_size": 15}}, "explaining_quantities": {"about": "These are for the first supercell, and the charges that came out stable, except those whose energy is only an estimate. Each functional relaxes from the last one's structure, and stops once it's predicted to gain under 8 meV more (16 in r²SCAN, after its first step), so distances may be a few hundredths of an Å off its own minimum, or still the last one's. One k-point can split bonds that should be equal, by as much as 6% for a soft centre in a narrow gap, and so a splitting of that size doesn't show a real distortion. A guest's move off its site may be false too. Orbitals are Kohn–Sham ones at the supercell's one k-point, which misses the band edges, and count from that functional's own valence-band top with no correction for the cell's charge, so they aren't transition levels. The nearest atoms needn't all be bonded.", "host_band_edges_on_r²SCAN's_structure_with_the_mean_potentials_aligned": {"r²SCAN": {"valence_band_top_eV": 0.0, "conduction_band_bottom_eV": 2.06}, "HSE06": {"valence_band_top_eV": -0.28, "conduction_band_bottom_eV": 2.12}}, "host_static_permittivity_in_r²SCAN_principal_values": [10.2, 10.2, 10.2], "r²SCAN": {"moments_and_shares": "within VASP's atomic spheres", "nearest_atoms_of_the_replaced_atom_Å": {"P": [2.52, 2.52, 2.52, 2.52]}, "by_charge": {"+2": {"no_atom_moved_in_this_functional": true, "nearest_atoms_Å": {"P": [2.59, 2.59, 2.59, 2.6]}, "guest_off_its_site_Å": 0.0, "largest_move_of_a_host_atom_Å": 0.07, "the_cell's_moment_μB": 0, "highest_filled_orbital": {"eV": -0.54, "percent_on_the_guest": 0}, "lowest_empty_orbital": {"eV": 0.92, "percent_on_the_guest": 22}}, "+1": {"nearest_atoms_Å": {"P": [2.68, 2.68, 2.68, 2.68]}, "guest_off_its_site_Å": 0.01, "largest_move_of_a_host_atom_Å": 0.16, "the_cell's_moment_μB": 1, "moment_on_the_guest_μB": -0.01, "highest_filled_orbital": {"eV": 0.73, "percent_on_the_guest": 19}, "lowest_empty_orbital": {"eV": 1.19, "percent_on_the_guest": 20}}, "0": {"nearest_atoms_Å": {"P": [2.73, 2.73, 2.73, 2.74]}, "guest_off_its_site_Å": 0.01, "largest_move_of_a_host_atom_Å": 0.22, "the_cell's_moment_μB": 0, "highest_filled_orbital": {"eV": 1.04, "percent_on_the_guest": 18}, "lowest_empty_orbital": {"eV": 2.28, "percent_on_the_guest": 22}}}}, "HSE06": {"moments_and_shares": "Hirshfeld's and Voronoi's, in our DFT code", "nearest_atoms_of_the_replaced_atom_Å": {"P": [2.52, 2.52, 2.52, 2.52]}, "by_charge": {"+2": {"nearest_atoms_Å": {"P": [2.58, 2.58, 2.58, 2.58]}, "guest_off_its_site_Å": 0.01, "largest_move_of_a_host_atom_Å": 0.07, "the_cell's_moment_μB": 0, "highest_filled_orbital": {"eV": -0.58, "percent_on_the_guest": 0}, "lowest_empty_orbital": {"eV": 1.43, "percent_on_the_guest": 12}}, "+1": {"nearest_atoms_Å": {"P": [2.63, 2.63, 2.63, 2.64]}, "guest_off_its_site_Å": 0.0, "largest_move_of_a_host_atom_Å": 0.12, "the_cell's_moment_μB": 1, "moment_on_the_guest_μB": 0.07, "highest_filled_orbital": {"eV": 0.94, "percent_on_the_guest": 12}, "lowest_empty_orbital": {"eV": 1.67, "percent_on_the_guest": 11}}, "0": {"nearest_atoms_Å": {"P": [2.7, 2.7, 2.71, 2.71]}, "guest_off_its_site_Å": 0.01, "largest_move_of_a_host_atom_Å": 0.19, "the_cell's_moment_μB": 0, "highest_filled_orbital": {"eV": 1.18, "percent_on_the_guest": 10}, "lowest_empty_orbital": {"eV": 2.65, "percent_on_the_guest": 8}}}}, "DD-RSH-CAM": {"moments_and_shares": "Hirshfeld's and Voronoi's, in our DFT code", "nearest_atoms_of_the_replaced_atom_Å": {"P": [2.52, 2.52, 2.52, 2.52]}, "by_charge": {"+2": {"nearest_atoms_Å": {"P": [2.58, 2.58, 2.58, 2.58]}, "guest_off_its_site_Å": 0.0, "largest_move_of_a_host_atom_Å": 0.07, "the_cell's_moment_μB": 0, "highest_filled_orbital": {"eV": -0.58, "percent_on_the_guest": 0}, "lowest_empty_orbital": {"eV": 1.69, "percent_on_the_guest": 12}}, "+1": {"nearest_atoms_Å": {"P": [2.65, 2.65, 2.65, 2.65]}, "guest_off_its_site_Å": 0.01, "largest_move_of_a_host_atom_Å": 0.13, "the_cell's_moment_μB": 1, "moment_on_the_guest_μB": 0.07, "highest_filled_orbital": {"eV": 0.95, "percent_on_the_guest": 11}, "lowest_empty_orbital": {"eV": 1.89, "percent_on_the_guest": 11}}, "0": {"nearest_atoms_Å": {"P": [2.7, 2.71, 2.71, 2.71]}, "guest_off_its_site_Å": 0.01, "largest_move_of_a_host_atom_Å": 0.19, "the_cell's_moment_μB": 0, "highest_filled_orbital": {"eV": 1.21, "percent_on_the_guest": 10}, "lowest_empty_orbital": {"eV": 2.81, "percent_on_the_guest": 8}}}}}, "structure": {"host": {"relaxed_in": "r²SCAN", "relaxed_by": "our DFT code", "cell": {"a": 5.579}, "sites": [["In", "1a", 0, 0, 0], ["Al", "3c", 0, 0.5, 0.5], ["P", "4e", 0.261, 0.261, 0.261]], "starting_structure": "an ordered model of a disordered alloy, made by putting other elements into a structure from the Materials Project or the Crystallography Open Database and relaxing it with the learned potential PET-OMat"}, "defect_in_r²SCAN": {"supercell_vectors_Å": [[-5.579, -5.579, 5.579], [-5.579, 5.579, 5.579], [-5.579, 0.0, -11.159]], "the_16_nearest_atoms_from_the_guest_by_charge_Å": {"+2": [["P", 1.5, 1.49, 1.49], ["P", -1.5, -1.49, 1.5], ["P", -1.5, 1.5, -1.49], ["P", 1.51, -1.49, -1.5], ["Al", -0.05, -2.8, -2.81], ["Al", 0.06, -2.8, 2.81], ["Al", -2.82, -2.8, -0.06], ["Al", 2.83, -2.8, 0.06], ["Al", -2.82, 0.06, 2.83], ["Al", 0.03, 2.82, -2.83], ["Al", -2.83, -0.04, -2.82], ["Al", -0.03, 2.82, 2.83], ["Al", 2.83, -0.04, 2.82], ["Al", 2.83, 0.06, -2.83], ["Al", -2.83, 2.82, 0.04], ["Al", 2.83, 2.82, -0.04]], "+1": [["P", 1.55, -1.54, -1.55], ["P", 1.55, 1.55, 1.54], ["P", -1.55, -1.54, 1.55], ["P", -1.55, 1.55, -1.54], ["Al", -0.03, -2.81, -2.82], ["Al", 0.03, -2.81, 2.82], ["Al", 2.83, -2.81, 0.03], ["Al", -2.83, -2.82, -0.03], ["Al", 2.82, 0.03, -2.82], ["Al", -2.82, 0.03, 2.82], ["Al", 2.83, -0.01, 2.83], ["Al", -2.83, -0.01, -2.83], ["Al", -0.01, 2.83, 2.82], ["Al", 0.01, 2.83, -2.83], ["Al", 2.83, 2.83, -0.02], ["Al", -2.83, 2.83, 0.02]], "0": [["P", 1.58, -1.58, -1.57], ["P", -1.57, -1.58, 1.58], ["P", 1.58, 1.58, 1.58], ["P", -1.57, 1.59, -1.58], ["Al", -2.81, 0.01, 2.81], ["Al", 2.82, 0.01, -2.81], ["Al", -2.82, -2.82, 0.0], ["Al", 0.0, -2.81, -2.82], ["Al", -2.81, 0.01, -2.82], ["Al", 0.01, -2.82, 2.83], ["Al", 2.83, -2.82, 0.0], ["Al", 0.01, 2.83, 2.82], ["Al", 0.0, 2.83, -2.82], ["Al", -2.82, 2.84, 0.0], ["Al", 2.83, 0.01, 2.83], ["Al", 2.83, 2.83, 0.01]]}}}, "notes": {"on all the methods": ["Charges from +2 to −2 were calculated, in a supercell of 48 atoms whose images lie 9.7 Å apart. There, at one mean-value k-point, away from Γ, VASP relaxed 48 defect structures with PBEsol, and then, with r²SCAN, the best at each charge that the defect held. A relaxation stops, often at its first step in the second functional, once it is predicted to gain under 4 meV more in the first or 8 meV in the second (16 after its first step), and that gain is counted. One that runs out of steps may have up to 50 meV left. The size correction (after Kumagai and Oba) uses a static permittivity of 10.2. Of the structures in PBEsol, 28 began from random distortions, at charges of +2, +1, 0, −1 and −2. Where PBEsol left other forms near the best there, the lowest few were relaxed in r²SCAN too. Last, three in PBEsol began from the best structure of a nearby charge. That stage found no clearly lower state that is counted.", "Spin–orbit coupling is left out, and could move a level in the 6p shell of Bi by half an eV or more, though hardly one in its 6s shell.", "Only the nearest neighbours are listed, so longer bonds may be left out.", "Every value leaves out spin–orbit coupling, which in r²SCAN narrows the host's gap by 0.04 eV (2%).", "The host was relaxed with its symmetry kept. On a coarser k-mesh that both codes took, VASP's gap with the supercell's PAW files differs from our DFT code's in HSE06 by +0.001 eV (+0.1%), and in DD-RSH-CAM by +0.004 eV (+0.1%).", "DD-RSH-CAM's share of exact exchange comes from the electronic permittivity in r²SCAN, and wasn't made self-consistent. Fitted to the screening in the random-phase approximation on r²SCAN's bands, its inverse range is 1.23 Å⁻¹.", "The search can still miss a lower structure. In 91 settled defects of a random sample, twelve further random starting structures at each charge that they held lowered the least energy at some Fermi level by over 0.1 eV in 11, in r²SCAN's first supercell. The median of those falls was 0.4 eV (17% of the gap), and the largest 1.9 eV. Counting unstable charges too, 27 of 424 states fell by over 0.1 eV. This record's values include no such further random structures.", "To scale any error here, 0.1 eV is 4.2% of this crystal's gap in HSE06. The tests and other runs of ours that the methods' notes cite mostly used earlier builds of the programs."], "on r²SCAN": ["Aligned by the mean electrostatic potential, HSE06's valence-band top lies 0.28 eV below r²SCAN's, and its conduction-band bottom 0.06 eV above r²SCAN's, whose gap is 2.06 eV with the supercell's settings. Unless it is said below, a deep level stays put while those edges move, so its depth changes by that edge's shift.", "With r²SCAN, VASP also relaxed the states that are stable or nearly so in a larger supercell, of 96 atoms whose images lie 13.7 Å apart, and corrected them likewise. That changed their energies by −0.02 eV at +2, −0.05 eV at +1, −0.06 eV at 0 and −0.06 eV at −1. The results include those changes, while the structures and the relaxation that follows a capture are the first cell's. Any other charge takes the change of the nearest one that was repeated. Counting from the valence-band top, the first cell alone gave (+2/+1) at 0.68 eV; (+1/0) at 1.28 eV.", "No negative state was found to be stable in the gap (though the crossing (0/−1) lies only 0.22 eV inside the conduction band).", "At a charge of +2, it has 4 P at 2.59 Å, where In had 4 P at 2.52 Å. At a charge of +1, with one unpaired electron and 76% of the atoms' spin on four P, it has 4 P at 2.68 Å, where In had 4 P at 2.52 Å. At a charge of 0, it has 4 P at 2.73 Å, where In had 4 P at 2.52 Å.", "At a charge of −2 it or the atoms near it can rearrange, but the best such structure that was found misses being stable by 0.49 eV where it comes nearest: it has 4 P at 2.70 to 3.17 Å, where In had 4 P at 2.52 Å, and lies 0.7 Å off the site.", "These energies put the crystal 12 meV per atom above its competing phases of other formulas, which is within the functional's error, so it is taken as level with them, which narrows the chemical potentials' range or fixes them.", "Of that relaxation, 0.05 eV is the correction for the cell's size, mostly for the ions' polarisation beyond it. The motion and its forces are only those within the cell. By the forces that set off that motion, the phonons' mean energy is 40 meV, and so the Huang–Rhys factor is 4.5. That makes the band 0.20 eV wide at half its height in the cold, and 0.25 eV at 300 K. The two states' parabolas cross 1.6 eV up, which is the classical barrier to capture without light. Any error in HSE06's gap passes into these energies. Stiff modes rule the phonons' mean energy, so the Huang–Rhys factor is a lower bound. In our tests of an earlier version of this method in GaN, emission peaks were 0.15 to 0.9 eV too low, or 4 to 26% of its gap.", "With the Fermi level less than 0.12 eV above the valence-band top its energy is below zero, so it would form until it had pushed the Fermi level back.", "HSE06 often makes so wide a gap too narrow, by a few tenths of an eV or, in the widest, by over 2 eV, so levels may lie further from one edge or both than is given, and one just inside the true gap may be missed. The edges' error also passes into the formation energies of charged states, and of those with a shallow or localised carrier.", "The chemical potentials rest on energies at 0 K in r²SCAN, by our DFT code, of the elements, the host and any competing phases, each relaxed within its symmetry and searched for lower magnetic states in small cells. Those phases were picked from lists of known and predicted crystals by earlier calculations and learned potentials' estimates, so one may have been missed. Unmeasured cells that seem to be only the host with a little of the guest weren't counted."], "on HSE06": ["Our DFT code then relaxed the perfect cell and five of the defect's structures in HSE06, on the same lattice. The perfect cell's atoms moved by up to 0.01 Å, which gained 0.00 eV, and the defect's structures were given the same moves beforehand. The valence-band top and the gap of 2.40 eV are HSE06's by our DFT code for the crystal's own cell, whose atoms were relaxed likewise, but on a k-mesh and with its symmetry kept. That hardly changed the gap.", "At each structure's end our DFT code searched for a lower electronic state, with the net spin free. The atoms were held in that search, so it can miss a state that is lower only once they have moved. For the states that count it found none more than 0.03 eV lower.", "With r²SCAN, VASP also relaxed the states that are stable or nearly so in a larger supercell, of 96 atoms whose images lie 13.7 Å apart, and corrected them likewise. That changed their energies by −0.02 eV at +2, −0.05 eV at +1, −0.06 eV at 0 and −0.06 eV at −1. HSE06 wasn't run in that cell, and its energies at those charges are given the same changes. Any other charge takes the change of the nearest one that was repeated.", "As the Fermi level rises through the gap, the defect's charge goes from +2 to +1, then 0. (+2/+1) lies 0.72 eV above the valence-band top and 1.68 eV below the conduction-band bottom. (+1/0) lies 1.25 eV above the valence-band top and 1.15 eV below the conduction-band bottom. No negative state was found to be stable in the gap (though the crossing (0/−1) lies only 0.19 eV inside the conduction band).", "At a charge of +2, it has 4 P at 2.58 Å, where In had 4 P at 2.52 Å. At a charge of +1, with one unpaired electron and 70% of the atoms' spin on four P and one Bi, it has 4 P at 2.63 Å, where In had 4 P at 2.52 Å. At a charge of 0, it has 4 P at 2.71 Å, where In had 4 P at 2.52 Å.", "At a charge of −2 it can rearrange, but the best such structure that was found misses being stable by 0.39 eV where it comes nearest: it has 4 P at 2.68 to 3.16 Å and 1 Al at 3.27 Å, where In had 4 P at 2.52 Å, and lies 0.8 Å off the site.", "The defect's own relaxation in HSE06 gained 0.00 eV at +2, 0.01 eV at +1, 0.01 eV at 0, 0.01 eV at −1 and 0.02 eV at −2.", "At a charge of 0 the defect can capture a hole from the valence-band top, which frees 1.25 eV. The atoms then move, by 1.1 amu^½ Å in mass-weighted distance, and give 0.16 eV to phonons, so the emission peaks at 1.09 eV. Of that relaxation, 0.05 eV is the correction for the cell's size, mostly for the ions' polarisation beyond it. The motion and its forces are only those within the cell. By the forces that set off that motion, the phonons' mean energy is 43 meV, and so the Huang–Rhys factor is 3.8. That makes the band 0.20 eV wide at half its height in the cold, and 0.24 eV at 300 K. The two states' parabolas cross 1.8 eV up, which is the classical barrier to capture without light. Any error in HSE06's gap passes into these energies. Stiff modes rule the phonons' mean energy, so the Huang–Rhys factor is a lower bound. This hybrid's light, as it's calculated here, wasn't checked against measurement.", "HSE06 often makes so wide a gap too narrow, by a few tenths of an eV or, in the widest, by over 2 eV, so levels may lie further from one edge or both than is given, and one just inside the true gap may be missed."], "on DD-RSH-CAM": ["Our DFT code then relaxed the perfect cell and five of the defect's structures in DD-RSH-CAM, on the same lattice. The perfect cell's atoms hardly moved. The valence-band top and the gap of 2.55 eV are DD-RSH-CAM's by our DFT code for the crystal's own cell, whose atoms were relaxed likewise, but on a k-mesh and with its symmetry kept. That hardly changed the gap. DD-RSH-CAM's share of exact exchange falls from 100% at short range to 13% at long range, which is the inverse of the crystal's electronic permittivity, and is half way between at 0.4 Å.", "At each structure's end our DFT code searched for a lower electronic state, with the net spin free. The atoms were held in that search, so it can miss a state that is lower only once they have moved. For the states that count it found none more than 0.03 eV lower.", "With r²SCAN, VASP also relaxed the states that are stable or nearly so in a larger supercell, of 96 atoms whose images lie 13.7 Å apart, and corrected them likewise. That changed their energies by −0.02 eV at +2, −0.05 eV at +1, −0.06 eV at 0 and −0.06 eV at −1. DD-RSH-CAM wasn't run in that cell, and its energies at those charges are given the same changes. Any other charge takes the change of the nearest one that was repeated.", "As the Fermi level rises through the gap, the defect's charge goes from +2 to +1, then 0. (+2/+1) lies 0.86 eV above the valence-band top and 1.69 eV below the conduction-band bottom. (+1/0) lies 1.40 eV above the valence-band top and 1.15 eV below the conduction-band bottom. No negative state was found to be stable in the gap (though the crossing (0/−1) lies only 0.10 eV inside the conduction band).", "That puts (+2/+1) 1.75 eV and (+1/0) 1.14 eV below HSE06's conduction-band bottom.", "At a charge of +2, it has 4 P at 2.58 Å, where In had 4 P at 2.52 Å. At a charge of +1, with one unpaired electron and 69% of the atoms' spin on four P and one Bi, it has 4 P at 2.65 Å, where In had 4 P at 2.52 Å. At a charge of 0, it has 4 P at 2.71 Å, where In had 4 P at 2.52 Å.", "At a charge of −2 it can rearrange, but the best such structure that was found misses being stable by 0.24 eV where it comes nearest: it has 4 P at 2.68 to 3.13 Å, where In had 4 P at 2.52 Å, and lies 0.7 Å off the site.", "The defect's own relaxation in DD-RSH-CAM gained 0.00 eV at +2, 0.01 eV at +1, 0.02 eV at 0, 0.02 eV at −1 and 0.02 eV at −2.", "At a charge of 0 the defect can capture a hole from the valence-band top, which frees 1.40 eV. The atoms then move, by 0.9 amu^½ Å in mass-weighted distance, and give 0.16 eV to phonons, so the emission peaks at 1.23 eV. Of that relaxation, 0.05 eV is the correction for the cell's size, mostly for the ions' polarisation beyond it. The motion and its forces are only those within the cell. By the forces that set off that motion, the phonons' mean energy is 43 meV, and so the Huang–Rhys factor is 3.8. That makes the band 0.20 eV wide at half its height in the cold, and 0.24 eV at 300 K. The two states' parabolas cross 2.3 eV up, which is the classical barrier to capture without light. Any error in DD-RSH-CAM's gap passes into these energies. Stiff modes rule the phonons' mean energy, so the Huang–Rhys factor is a lower bound. This hybrid's light, as it's calculated here, wasn't checked against measurement."]}, "run_times": ["HSE06 single point, with a search for lower states, in our DFT code, 2 runs (48 atoms): 54 to 101 s each on 8 vCPUs (AMD EPYC).", "HSE06 relaxation, with a search for lower states, in our DFT code, 6 runs (48 atoms): 34 to 220 s each on 8 vCPUs (AMD EPYC, Intel Xeon).", "HSE06 band edges of the host in our DFT code, 2 runs (8 atoms): 5 to 9 s each on 16 vCPUs (AMD EPYC).", "HSE06 relaxation of the host's own cell in our DFT code (8 atoms): 13 s on 8 vCPUs (AMD EPYC).", "DD-RSH-CAM single point, with a search for lower states, in our DFT code, 2 runs (48 atoms): 67 to 120 s each on 8 vCPUs (AMD EPYC, Intel Xeon).", "DD-RSH-CAM relaxation, with a search for lower states, in our DFT code, 6 runs (48 atoms): 33 to 295 s each on 8 vCPUs (AMD EPYC, Intel Xeon).", "DD-RSH-CAM band edges of the host in our DFT code, 2 runs (8 atoms): 6 to 10 s each on 16 vCPUs (AMD EPYC).", "DD-RSH-CAM relaxation of the host's own cell in our DFT code (8 atoms): 36 s on 8 vCPUs (Intel Xeon).", "HSE06 single point of a reference in our DFT code, 2 runs (1 to 2 atoms): 15 to 16 s each on 8 vCPUs (AMD EPYC).", "r²SCAN single point, with a search for lower states, in our DFT code, 4 runs (48 atoms): 22 to 98 s each on 8 vCPUs (AMD EPYC, Intel Xeon).", "r²SCAN single point of a reference in our DFT code, 2 runs (1 to 2 atoms): 4 to 6 s each on 8 vCPUs (AMD EPYC).", "G₀W₀ of the host in our DFT code (8 atoms): 8 s on 16 vCPUs (Intel Xeon).", "G₀W₀ of a doped supercell in our DFT code, 2 runs (48 atoms): 36 to 134 s each on 16 vCPUs (AMD EPYC, Intel Xeon)."]}